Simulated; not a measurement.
{"what": "Decomposition of Ru(MeCp)2 in the gas", "formula": "RuC12H14", "abbreviations": {"MeCp": "methylcyclopentadienyl, C6H7"}, "about": "The first step by which one uncharged molecule falls into two, in the gas, which competes with atomic layer deposition. Routes of several steps, chains of radicals, reactions between molecules and those on surfaces weren't searched, and any of them can be far faster. The molecule is a precursor, a co-reactant or a possible by-product of a cycle that deposits a conductor, and may never have been made. Formulas show which atoms are joined, and no multiple bonds.", "method": {"program": "The DFT code, in Gaussian basis sets, with all electrons and scalar relativity (X2C), but for the values that are marked as in plane waves.", "search": "The learned potential OrbMol-v2 searched each species' shapes, conformers and spins. It also ranked the breaking of every bond outside a ring, and the usual eliminations, in which an atom or group moves through a ring of up to six to another that then leaves. It sought the saddles of up to six with low products. DFT followed the loss of each ligand from a metal, and what the potential found likeliest of the rest. Retro-ene steps, those that break two bonds of a ring, and most within one alkyl group weren't searched.", "structures": "The lowest few forms of each low spin, and the saddles, were relaxed in PBE0-D3(BJ), which also gave the harmonic vibrations. That used x2c-TZVPPall on C and H, and the energies' basis on other atoms.", "energies": "Single points on those structures, each with a search for lower electronic states, in x2c-TZVPPall (quadruple zeta from K on) with added diffuse functions, and with no counterpoise correction. Open shells are unrestricted, and so is a singlet where that lowers it. Each species has the spin that is lowest in ωB97M-V, which is the main method, and a saddle has the molecule's. ωB97M(2) is a double hybrid, which can fail badly for a partly filled d shell.", "CCSD(T)": "On restricted Hartree–Fock orbitals, in x2c-TZVPPall, plus MP2's change on going to x2c-QZVPPall with added diffuse functions. Hf to Hg instead have cc-pwCVTZ-PP and cc-pwCVQZ-PP, with core potentials. The valence is correlated, with any shells just under it. It isn't extrapolated to a complete basis.", "plane_waves": "Four functionals that are used on metals' surfaces are shown for comparison, and enter no rate. They are PAW single points on the same structures and spins, with 10 Å or more between periodic images, and cutoffs centred on 510 or 570 eV. RPBE has no dispersion, and optB88-vdW is close kin to rev-vdW-DF2, so their agreement shows little.", "thermal_terms": "An ideal gas of rigid rotors with unscaled harmonic vibrations, in one conformer. The entropy of modes under about 100 cm⁻¹ is damped by Grimme's formula. All the methods share these terms, and the spin–orbit shift.", "charges_and_bond_orders": "Intrinsic charges come from the DFT code's own form of intrinsic atomic orbitals, and bond orders are Wiberg–Mayer indices in similar orbitals.", "rates": "A channel with a saddle has transition-state theory's rate, with no tunnelling. One without is a rough ceiling, as no path was calculated: the equilibrium constant, times the rate at which its products would rejoin at every collision of hard spheres 5 Å across. That ceiling and kT/h cap every channel. A barrier to rejoining, a change of spin or the need to line up can make the real rate lower by powers of ten. Each is then slowed to 100 Pa of N2 by Lindemann and Hinshelwood's formula, with strong collisions and harmonic states. They're forward rates alone, and an error of 10 kJ/mol changes one 8-fold at 300 °C. The shared entropies' error can be tenfold too, and isn't in the spread."}, "check_against_measurements": "On 36 measured main-group bond enthalpies (nearly all to H, halogens or alkyls, and none of them to Ga or In), ωB97M-V is off by a mean of 10 kJ/mol (3.1%), and passes the marks that were set beforehand. On 30 measured transition metals' bond enthalpies (nearly all to F, Cl or methyl, and none of them to Zr or Hf), ωB97M-V is off by a mean of 18 kJ/mol (4.8%), and passes the marks that were set beforehand. Those had too few cases like this molecule's fastest channel to check it. Against 5 measured rates of silanes' and aluminium alkyls' eliminations at high pressure, the rates were off by a mean factor of 18.1 in ωB97M-V, 19.8 in PBE0-D3(BJ) and 86.0 in r²SCAN-D4. As free-energy barriers, in ωB97M-V, 8 differences between them of over 0.2 eV (0.68 on average) were 29% off, and 100% had the right sign. So ωB97M-V missed our pass mark (tenfold, with differences under 50% off and 85% right in sign). No transition metal's rate was checked, nor the slowing at low pressure.", "searched": {"starts_of_the_molecule": 50, "channels_ranked_by_the_learned_potential": 23, "saddles_sought": 0, "saddles_that_it_found": 0}, "doubts": ["Some of these results are doubtful; see the notes after them."], "channels": [{"reaction": "Ru(MeCp)2 → Ru(cyclo[C(CH2)CHCHCHCH])(MeCp) + H", "how": "a covalent bond breaks", "products_less_the_molecule": {"enthalpy_at_298_K_kJ_per_mol": {"ωB97M-V": 387.2, "PBE0-D3(BJ)": 370.4, "r²SCAN-D4": 359.7, "ωB97M(2)": 386.9, "CCSD(T)": 385.9}, "agreement": "They agree on its sign, and span 27 kJ/mol, or 7% of ωB97M-V's.", "the_same_in_plane_waves": {"rev-vdW-DF2": 371.9, "r²SCAN+rVV10": 359.7, "optB88-vdW": 367.8, "RPBE": 350.7}, "PBE0-D3(BJ)_entropy_at_298_K_and_1_bar_J_per_mol_K": 117}, "ceiling_on_the_forward_rate_at_300_°C": {"log10_per_s_in_100_Pa_of_N2": {"ωB97M-V": -18.5, "PBE0-D3(BJ)": -16.9, "r²SCAN-D4": -16.0, "ωB97M(2)": -18.4, "CCSD(T)": -18.3}, "in_ωB97M-V": {"at_high_pressure": {"log10_per_s": -18.5, "Arrhenius_energy_kJ_per_mol": 390, "log10_of_the_prefactor_per_s": 17.1}, "log10_of_the_share_of_10_Pa_of_this_reactant_that_this_step_alone_would_split_at_equilibrium": -12.5}}}, {"reaction": "Ru(MeCp)2 → Ru(MeCp) + MeCp", "how": "a ligand leaves the metal", "products_less_the_molecule": {"enthalpy_at_298_K_kJ_per_mol": {"ωB97M-V": 570.0, "PBE0-D3(BJ)": 565.5, "r²SCAN-D4": 561.9, "ωB97M(2)": 621.6, "CCSD(T)": 604.4}, "agreement": "They agree on its sign, and span 60 kJ/mol, or 10% of ωB97M-V's.", "the_same_in_plane_waves": {"rev-vdW-DF2": 564.3, "r²SCAN+rVV10": 570.6, "optB88-vdW": 550.7, "RPBE": 487.6}, "spin–orbit_shift_within_those_kJ_per_mol (self-consistent two-component PBE0's)": -1.5, "PBE0-D3(BJ)_entropy_at_298_K_and_1_bar_J_per_mol_K": 232}, "ceiling_on_the_forward_rate_at_300_°C": {"log10_per_s_in_100_Pa_of_N2": {"ωB97M-V": -30.0, "PBE0-D3(BJ)": -29.6, "r²SCAN-D4": -29.3, "ωB97M(2)": -34.7, "CCSD(T)": -33.2}, "in_ωB97M-V": {"at_high_pressure": {"log10_per_s": -30.0, "Arrhenius_energy_kJ_per_mol": 569, "log10_of_the_prefactor_per_s": 21.9}, "log10_of_the_share_of_10_Pa_of_this_reactant_that_this_step_alone_would_split_at_equilibrium": -17.9}}}], "these_channels_together": {"conditions": "10 Pa of the vapour in 100 Pa of N2. In ωB97M-V at 300 °C the fastest is Ru(MeCp)2 → Ru(cyclo[C(CH2)CHCHCHCH])(MeCp) + H, which has only a ceiling. It's for single molecules, with no oligomer counted.", "fastest_of_them_at_300_°C": "the same in every method", "log10_of_the_ceiling_on_the_forward_rate_per_s": {"100 °C": {"ωB97M-V": -37.4, "PBE0-D3(BJ)": -35.1, "r²SCAN-D4": -33.6, "ωB97M(2)": -37.4, "CCSD(T)": -37.3}, "200 °C": {"ωB97M-V": -26.0, "PBE0-D3(BJ)": -24.1, "r²SCAN-D4": -22.9, "ωB97M(2)": -25.9, "CCSD(T)": -25.8}, "300 °C": {"ωB97M-V": -18.5, "PBE0-D3(BJ)": -16.9, "r²SCAN-D4": -16.0, "ωB97M(2)": -18.4, "CCSD(T)": -18.3}, "400 °C": {"ωB97M-V": -13.2, "PBE0-D3(BJ)": -11.9, "r²SCAN-D4": -11.0, "ωB97M(2)": -13.2, "CCSD(T)": -13.1}}, "spread_across_methods_in_powers_of_ten": {"100 °C": 3.8, "200 °C": 3.0, "300 °C": 2.5, "400 °C": 2.1}, "°C_at_which_the_ceiling_on_the_forward_rate_reaches_0.01_per_s": {"ωB97M-V": 790, "PBE0-D3(BJ)": 745, "r²SCAN-D4": 715, "ωB97M(2)": 790, "CCSD(T)": 785}, "°C_at_which_Ru(MeCp)2 → Ru(cyclo[C(CH2)CHCHCHCH])(MeCp) + H_alone_would_split_1%_of_10_Pa_of_its_reactant_at_equilibrium": {"ωB97M-V": "over 800", "PBE0-D3(BJ)": "over 800", "r²SCAN-D4": "over 800", "ωB97M(2)": "over 800", "CCSD(T)": "over 800"}}, "species": [{"species": "Ru(MeCp)2", "spin_in_ωB97M-V": "singlet", "spins_relaxed_in_DFT": ["singlet"], "in_PBE0-D3(BJ)": {"ligands": [{"ligand": "MeCp", "count": 2, "distances_Å": {"Ru–C": [2.168, 2.169, 2.173, 2.175, 2.175]}, "summed_bond_order": 1.71, "intrinsic_charge_e": -0.29}], "centre's_charge_e": {"intrinsic": 0.57, "Bader": 0.61}, "dipole_moment_D": 0.55, "highest_filled_level_eV": -5.87, "orbital_gap_eV": 5.7, "zero_point_energy_kJ_per_mol": 591.0, "entropy_at_298_K_J_per_mol_K": 443, "atoms_Å": "Ru 0.000 0.000 0.000; C -2.883 1.575 -0.085; H -3.452 0.656 -0.234; H -2.864 1.791 0.984; H -3.423 2.386 -0.581; C -1.502 1.442 -0.627; C -0.341 2.135 -0.170; H -0.310 2.820 0.663; C 0.759 1.776 -1.000; H 1.770 2.137 -0.905; C 0.286 0.856 -1.976; H 0.874 0.397 -2.755; C -1.105 0.654 -1.747; H -1.756 0.013 -2.322; C -2.214 -2.248 0.913; H -2.348 -3.154 1.512; H -2.479 -2.488 -0.117; H -2.920 -1.501 1.279; C -0.814 -1.749 1.004; C 0.282 -2.143 0.179; H 0.224 -2.831 -0.651; C 1.456 -1.484 0.639; H 2.445 -1.580 0.218; C 1.095 -0.674 1.752; H 1.761 -0.050 2.326; C -0.301 -0.841 1.976; H -0.880 -0.363 2.752"}}, {"species": "Ru(MeCp)", "spin_in_ωB97M-V": "doublet", "spins_relaxed_in_DFT": ["doublet", "quartet", "sextet"], "other_low_spins'_electronic_energies_over_it_kJ_per_mol": {"quartet": {"ωB97M-V": 29.9, "PBE0-D3(BJ)": 30.5, "r²SCAN-D4": 31.0, "ωB97M(2)": 56.4}}, "in_PBE0-D3(BJ)": {"ligands": [{"ligand": "MeCp", "count": 1, "distances_Å": {"Ru–C": [2.09, 2.118, 2.118, 2.162, 2.163]}, "summed_bond_order": 2.39, "intrinsic_charge_e": -0.32}], "centre's_charge_e": {"intrinsic": 0.32, "Bader": 0.31}, "atoms_Å": "Ru 0.000 0.000 0.000; C 0.339 -2.053 -2.430; H -0.477 -1.614 -3.006; H 1.277 -1.608 -2.766; H 0.376 -3.121 -2.666; C 0.139 -1.846 -0.969; C 1.185 -1.808 0.022; H 2.243 -1.902 -0.170; C 0.562 -1.594 1.276; H 1.061 -1.491 2.228; C -0.874 -1.599 1.079; H -1.612 -1.501 1.861; C -1.135 -1.817 -0.295; H -2.102 -1.918 -0.765"}}, {"species": "MeCp", "spin_in_ωB97M-V": "doublet", "in_PBE0-D3(BJ)": {"bond_lengths_Å": {"C–H": [1.08, 1.09], "C–C": [1.35, 1.38, 1.41, 1.45, 1.46, 1.48]}, "atoms_Å": "C 0.000 0.000 0.000; H 0.446 0.921 -0.373; H -1.075 0.029 -0.204; H 0.399 -0.838 -0.580; C 0.255 -0.192 1.443; C 0.974 0.672 2.300; H 1.438 1.600 2.006; C 0.967 0.113 3.557; H 1.430 0.522 4.445; C 0.223 -1.146 3.503; H 0.053 -1.803 4.343; C -0.203 -1.323 2.229; H -0.781 -2.150 1.843"}}, {"species": "Ru(cyclo[C(CH2)CHCHCHCH])(MeCp)", "spin_in_ωB97M-V": "doublet", "spins_relaxed_in_DFT": ["doublet"], "in_PBE0-D3(BJ)": {"ligands": [{"ligand": "cyclo[C(CH2)CHCHCHCH]", "count": 1, "distances_Å": {"Ru–C": [2.168, 2.168, 2.169, 2.169, 2.219]}, "summed_bond_order": 1.69, "intrinsic_charge_e": -0.33}, {"ligand": "MeCp", "count": 1, "distances_Å": {"Ru–C": [2.17, 2.17, 2.17, 2.171, 2.188]}, "summed_bond_order": 1.69, "intrinsic_charge_e": -0.26}], "centre's_charge_e": {"intrinsic": 0.59, "Bader": 0.62}, "atoms_Å": "Ru 0.000 0.000 0.000; C -2.927 1.217 -0.619; H -3.402 1.680 0.235; H -3.529 0.606 -1.275; C -1.542 1.359 -0.836; C -0.607 2.081 -0.011; H -0.868 2.648 0.869; C 0.687 1.973 -0.584; H 1.586 2.437 -0.212; C 0.590 1.149 -1.743; H 1.403 0.882 -2.399; C -0.765 0.749 -1.885; H -1.165 0.130 -2.673; C -2.295 -1.832 1.498; H -2.433 -2.709 2.138; H -2.853 -1.996 0.576; H -2.734 -0.973 2.006; C -0.851 -1.607 1.216; C -0.102 -2.164 0.137; H -0.501 -2.802 -0.636; C 1.255 -1.751 0.264; H 2.064 -2.018 -0.397; C 1.353 -0.928 1.421; H 2.250 -0.459 1.793; C 0.056 -0.836 2.002; H -0.201 -0.288 2.896"}}, {"species": "H", "spin_in_ωB97M-V": "doublet"}], "relaxed_again_in_plane_waves": {"method": "From the same search, relaxed in rev-vdW-DF2 with the spin held, and with vibrations by finite differences. Its entropy is harmonic, at 1 bar, with softer modes raised to 50 cm⁻¹.", "species": [{"species": "Ru(MeCp)2", "in_rev-vdW-DF2": {"spin": "singlet", "entropy_at_298_K_J_per_mol_K": 448, "wavenumbers_cm⁻¹_(imaginary_as_negative)": "26 105 138 163 173 174 244 303 305 344 379 394 406 430 451 577 583 588 595 609 621 778 782 796 802 817 818 828 840 856 866 898 911 956 961 1004 1013 1014 1022 1024 1027 1032 1043 1212 1213 1219 1222 1324 1344 1350 1363 1366 1373 1374 1377 1427 1440 1441 1448 1458 1461 2929 2930 2986 2986 3014 3015 3121 3121 3124 3124 3134 3134 3145 3146"}}]}, "notes_on_the_results": {"doubts": ["ωB97M-V's energy of Ru(MeCp)2 → Ru(MeCp) + MeCp is 34 kJ/mol below CCSD(T)'s 623 (both electronic), so the main value is unsure.", "The energy of Ru(MeCp)2 → Ru(MeCp) + MeCp by ωB97M(2) lies 52 kJ/mol outside the other functionals' 581 to 589 (all electronic). Either side may be wrong."]}, "run_times": ["search over shapes, conformers and spins, with the learned potential OrbMol-v2, 2 runs (26 to 27 atoms): 129 to 239 s each on 16 vCPUs (AMD EPYC, Intel Xeon).", "rev-vdW-DF2 relaxations and vibrations in plane waves, in the DFT code (27 atoms): 2,159 s on 16 vCPUs (AMD EPYC).", "single points in four functionals in plane waves, in the DFT code, 3 runs (26 to 27 atoms): 66 to 130 s each on 16 vCPUs (AMD EPYC).", "PBE0-D3(BJ) relaxations and vibrations, in the DFT code, 2 runs (26 to 27 atoms): 319 to 723 s each on 16 vCPUs (AMD EPYC).", "single points in four functionals, with PBE0's charges and bond orders, in the DFT code, 2 runs (26 to 27 atoms): 228 to 321 s each on 16 vCPUs (AMD EPYC).", "survey of the ways to fall apart, with the learned potential OrbMol-v2 (27 atoms): 93 s on 16 vCPUs (AMD EPYC).", "PBE0 single points without and with spin–orbit coupling, in the DFT code, 2 runs (26 to 27 atoms): 35 to 258 s each on 8 vCPUs (AMD EPYC).", "CCSD(T) in a triple-zeta basis, and MP2 in a quadruple-zeta one, in the DFT code, 2 runs (26 to 27 atoms): 61 to 207 s each on one H200.", "search over shapes, conformers and spins, with the learned potential OrbMol-v2, 2 runs (13 to 14 atoms): 40 to 65 s each on 4 vCPUs (AMD EPYC).", "PBE0-D3(BJ) relaxations and vibrations, in the DFT code (14 atoms): 513 s on 8 vCPUs (AMD EPYC).", "single points in four functionals, with PBE0's charges and bond orders, in the DFT code, 2 runs (14 atoms): 248 to 279 s each on 8 vCPUs (AMD EPYC).", "PBE0 single points without and with spin–orbit coupling, in the DFT code, 3 runs (1 to 14 atoms): 4 to 171 s each on 4 vCPUs (AMD EPYC).", "CCSD(T) in a triple-zeta basis, and MP2 in a quadruple-zeta one, in the DFT code, in which at least one calculation stopped for want of memory (14 atoms): 1,254 s on 16 vCPUs (AMD EPYC).", "CCSD(T) in a triple-zeta basis, and MP2 in a quadruple-zeta one, in the DFT code (14 atoms): 895 s on 32 vCPUs (AMD EPYC).", "single points in four functionals in plane waves, in the DFT code, 3 runs (1 to 14 atoms): 71 to 188 s each on 8 vCPUs (AMD EPYC).", "PBE0-D3(BJ) relaxations and vibrations, in the DFT code, 2 runs (1 to 13 atoms): 3 to 55 s each on 4 vCPUs (AMD EPYC).", "single points in four functionals, with PBE0's charges and bond orders, in the DFT code, 2 runs (1 to 13 atoms): 4 to 61 s each on 4 vCPUs (AMD EPYC).", "CCSD(T) in a triple-zeta basis, and MP2 in a quadruple-zeta one, in the DFT code (13 atoms): 173 s on 16 vCPUs (AMD EPYC).", "CCSD(T) in a triple-zeta basis, and MP2 in a quadruple-zeta one, in the DFT code (1 atoms): 2 s on 4 vCPUs (AMD EPYC)."]}